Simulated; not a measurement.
{"formula": "SrCaO2", "space_group": "I4_1/amd", "property": "surface energy and band edges", "of": {"face": "(1 0 1)", "termination": "SrO, with CaO at 1.12 Å beneath it as cut"}, "method": {"name": "r²SCAN on a slab, with HSE06 for the band edges that are marked so", "program": "dft", "known_error": "In our tests on ten faces, ionisation energies were on average 0.4 eV off in HSE06 and 0.8 in r²SCAN, and up to 1.1 and 1.7 too low (MgO), and seven faces' affinities 0.3 and 0.4 eV off on average, and up to 0.9 and 1.2; the surface energy is untested."}, "notes": ["The band edges are the crystal's own, and leave out the face's states in the gap.", "The cut breaks 14.4 Sr–O (2.50 to 2.58 Å) and 7.2 Ca–O (2.50 Å) bonds per nm², for the two new faces together.", "The slab is bare and stoichiometric. A learned potential (PET-OMat) chose its cut and starting positions, from which r²SCAN relaxed it, with its middle held. A reconstruction may have been missed.", "The remaining notes are on the crystal's structure and ground state.", "The gap in r²SCAN is typically 20 to 30% too narrow, by our tests."], "caution": "Some of these results are doubtful; see the notes after them.", "structure": {"origin_choice": 2, "cell": {"a": 5, "c": 9.926}, "sites": [["Sr", "4a", 0, 0.75, 0.125], ["Ca", "4b", 0, 0.25, 0.375], ["O", "8e", 0, 0.25, 0.1351]], "relaxed_in": "r²SCAN", "starting_structure": "a calculated one from the Alexandria database", "slab": {"atoms": 40, "thickness_A": 22.3, "surface_cell": {"a": 5.0, "b": 6.09, "gamma": 114.2}}}, "values": {"surface_energy_J_per_m2": 0.97, "ionisation_energy_eV": 3.59, "electron_affinity_eV": -0.37, "ionisation_energy_hse06_eV": 4.21, "electron_affinity_hse06_eV": -0.8, "gap_at_face_eV": 2.73, "filled_surface_states_above_valence_top_eV": 0.16, "empty_surface_states_below_conduction_bottom_eV": 1.07, "tensile_surface_stress_averaged_over_directions_N_per_m": 1.2, "outer_atoms_move_out_from_slab_middle_A": {"O": -0.15, "Sr": 0.01}}, "ground_state": {"method": "r²SCAN", "program": "dft", "energy_above_hull_meV_per_atom": 35, "magnetic_order": "none"}, "notes_on_the_results": {"notes": ["The lowest of the face's empty states lies only 0.70 eV under the vacuum level, and so may reach well outside the face.", "The remaining notes are on the crystal's structure and ground state.", "Another structure of this formula, one from Alexandria in space group R-3m, lies 6 meV per atom below the crystal."]}, "run_times": {"this_property": ["The learned potential PET-OMat, first guess at the structure, which DFT may not use (8 atoms): 10 s on 4 vCPUs (AMD EPYC).", "The learned potential PET-OMat, screening and relaxations of candidate slabs, 3 runs (at most 128 atoms): from 18 s (1 face) to 2.6 min (13 faces) on 16 vCPUs (AMD EPYC), summing to 3.8 min.", "r²SCAN relaxation in a fixed cell, 6 runs (cell with vacuum): from 10 s (24 atoms, 16 k-points, 4 steps) to 34 s (64 atoms, 8 k-points, 4 steps) on 16 vCPUs (AMD EPYC), summing to 2.0 min.", "r²SCAN single point, 8 runs: from 4 s (8 atoms, 5×5×5 k-mesh) to 28 s (24 atoms, 25 k-points, cell with vacuum) on 4 vCPUs (AMD EPYC), summing to 2.0 min.", "r²SCAN single point, 4 runs (cell with vacuum): from 15 s (40 atoms, 15 k-points) to 22 s (64 atoms, 15 k-points) on 16 vCPUs (AMD EPYC), summing to 76 s.", "r²SCAN single point with band energies, 3 runs (cell with vacuum): from 29 s (40 atoms, 25 k-points, bands at 28 k-points) to 60 s (64 atoms, 15 k-points, bands at 18 k-points) on 16 vCPUs (AMD EPYC), summing to 2.0 min.", "r²SCAN single point with band energies (8 atoms, 75 k-points, bands at 1 k-point): 3 s on 4 vCPUs (AMD EPYC).", "HSE06 single point with band energies (8 atoms, 75 k-points, bands at 1 k-point): 7 s on 16 vCPUs (AMD EPYC).", "HSE06 single point, 3 runs (cell with vacuum): from 17 s (24 atoms, 9 k-points) to 41 s (40 atoms, 6 k-points) on 16 vCPUs (AMD EPYC), summing to 82 s.", "Together these used 3.0 vCPU-hours.", "These runs were for 3 cuts of its faces together."]}}